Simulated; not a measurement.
{"fragment": "cyclo[CH2CH2CH2CH2CH2CH2]", "formula": "C6H12", "face": "Cu(111)", "about": "Part of a network of reactions for the thermal atomic layer deposition of Cu on itself. The slab was cut from the crystal at rev-vdW-DF2's lattice (a = 3.608 Å), and is 6.2 Å thick, with its lowest 50% of atoms held. In rev-vdW-DF2's tests of this slab with Cl, CO and an adatom, a finer k-mesh than the energies' moved an energy of adsorption by up to 0.02 eV (1.4%), a wider cell (where the site was the same) by 0.03 eV (2.2%), and more held layers by 0.04 eV (3.0%), where the percentages are of those energies' mean size.", "method": "Plane-wave PAW DFT. rev-vdW-DF2 made the structures and vibrations, from starts that learned potentials proposed, and r²SCAN+rVV10, optB88-vdW and RPBE are single points on those structures. optB88-vdW is close kin to rev-vdW-DF2, so their agreement shows little, and RPBE has no dispersion, so it binds large fragments too weakly. A star marks what is adsorbed. Each fragment is alone in its cell on a clean face, where a film that grows is crowded and rough. Energies are electronic, with no zero-point energy unless they say so. The slab is Cu64, with its lowest 32 atoms held, in a cell of 0.90 nm² by 25 Å, with a dipole correction. Its k-mesh is 2×2 shifted for structures and 4×4 shifted for energies, which are extrapolated from a Gaussian smearing of 0.2 eV. Each energy had a search for lower electronic states. rev-vdW-DF2's also tested for a magnet, and the other methods have spin only where it found one. Free molecules and solids were relaxed in rev-vdW-DF2 too, in cells and meshes of their own, and each method has one cutoff for them and the slab. Atoms count as bonded within 1.22 times the sum of their covalent radii plus 0.1 Å, and hollows of different stacking aren't told apart. Wavenumbers are with the slab held still, so by the reduced mass the stretch of a bond to one of its atoms is too low, by up to about half where that atom is much the lighter.", "search": "The learned potential PET-MAD relaxed 112 starts, which were made by docking it at random sites. It then tried 96 changes to the lowest. Another learned potential relaxed 144 more starts. DFT relaxed 5 of the proposed structures.", "known_errors": ["Against 9 binding energies of H, O and small molecules on Ru, Rh and Ir, derived from measurements, the mean absolute error was 0.33 eV (29% of the mean size) in rev-vdW-DF2, 0.49 (43%) in r²SCAN+rVV10, 0.33 (29%) in optB88-vdW and 0.29 (25%) in RPBE. In rev-vdW-DF2, all of them were too strong. RPBE's error is mostly that of NH₃ and two alkanes, which it binds too weakly or not at all. In rev-vdW-DF2, 7 differences between them of over 0.2 eV (0.61 on average) were 25% off, and 100% had the right sign. So rev-vdW-DF2 missed our pass mark (0.2 eV and 25%, with differences under 50% off and 85% right in sign). Trends between faces are barely tested. No measured case had a halogen, a precursor or a large ligand, or was on Mo or a compound.", "A random 75 early fragments were searched again, about three times as hard and from another seed. In rev-vdW-DF2 that found a state over 0.1 eV lower (3% of a mean formation energy) in 6 of them, by at most 0.8 eV. The larger ones among them had had about 50 to 65 starts on PET-MAD, where later ones have 112."], "adsorption_energy_eV": {"reaction": "cyclo[CH2CH2CH2CH2CH2CH2](g) → cyclo[CH2CH2CH2CH2CH2CH2]*", "rev-vdW-DF2": -0.5, "r²SCAN+rVV10": -0.64, "optB88-vdW": -0.61, "RPBE": 0.37, "range": "1.01 eV, 191% of their mean size (0.14 eV without RPBE)", "signs": "differ, but only by RPBE's"}, "formation_energy_eV": {"reaction": "6 CH4(g) → cyclo[CH2CH2CH2CH2CH2CH2]* + 6 H2(g)", "rev-vdW-DF2": 3.32, "r²SCAN+rVV10": 3.7, "optB88-vdW": 3.21, "RPBE": 5.09, "range": "1.88 eV, 49% of their mean size (0.49 eV without RPBE)", "signs": "agree"}, "desorption": {"about": "Whole, by detailed balance with an ideal gas, assuming that every collision sticks with no barrier, on 15 sites a nm². It may react sooner. The adsorbate's atoms vibrate harmonically on a rigid slab, with imaginary modes and those under 50 cm⁻¹ raised to that, which understates the entropy of what is loosely bound.", "°C": [200, 300, 400], "rev-vdW-DF2_zero_point_change_on_adsorbing_eV": -0.04, "free_energy_of_adsorption_at_10_Pa_eV": {"rev-vdW-DF2": [0.57, 0.79, 1.0], "r²SCAN+rVV10": [0.42, 0.64, 0.85], "optB88-vdW": [0.45, 0.67, 0.88]}, "log10_rate_constant_per_s": {"rev-vdW-DF2": [10.0, 10.8, 11.4], "r²SCAN+rVV10": [8.4, 9.5, 10.3], "optB88-vdW": [8.7, 9.8, 10.5], "range": [1.6, 1.3, 1.1]}, "unbound_at_this_structure_or_too_weakly_bound_for_a_rate_in": ["RPBE"]}, "in_rev-vdW-DF2": {"bonded": "no bond to the slab", "bonds_to_the_slab_Å": "none, and the nearest contact is 2.22 Å", "own_bonds_Å": {"C1–C4": 1.53, "C4–C7": 1.53, "C7–C10": 1.53, "C10–C13": 1.53, "C1–C16": 1.53, "C13–C16": 1.53}, "bader_charge_e": -0.02, "bader_charges_e": {"C1": 0.04, "C4": 0.04, "C7": 0.04, "C10": 0.04, "C13": 0.04, "C16": 0.04}, "work_function_eV": {"clean": 5.02, "with_it": 4.46}, "largest_move_of_a_slab_atom_Å": 0.02, "wavenumbers_cm-1": "26 36 48 57 64 71 232 232 369 423 423 502 759 759 791 853 854 874 875 1007 1019 1020 1025 1084 1092 1128 1217 1217 1246 1247 1291 1306 1307 1307 1338 1339 1390 1390 1402 1422 1423 1439 2723 2724 2739 2901 2902 2906 2944 2946 2947 2955 2956 2958", "structure_Å": "C1 0.00 0.00 3.34; H2 -0.05 0.03 2.22; H3 -0.91 0.52 3.69; C4 1.26 0.75 3.78; H5 1.26 0.84 4.88; H6 1.25 1.77 3.38; C7 2.53 0.01 3.34; H8 3.43 0.54 3.68; H9 2.57 0.04 2.22; C10 2.54 -1.45 3.78; H11 3.44 -1.96 3.38; H12 2.62 -1.49 4.88; C13 1.28 -2.18 3.34; H14 1.27 -2.24 2.22; H15 1.28 -3.23 3.69; C16 0.00 -1.46 3.79; H17 -0.07 -1.50 4.89; H18 -0.89 -1.98 3.39"}, "run_times": ["a search for a fragment's poses with the learned potential PET-MAD (82 atoms): 873 s on 16 vCPUs (Intel Xeon).", "relaxations with a learned potential, and not DFT (82 atoms): 23 s on one shared H100.", "rev-vdW-DF2 relaxation of a slab, 6 runs (64 to 82 atoms): 33 to 443 s each on 16 vCPUs (AMD EPYC, Intel Xeon).", "rev-vdW-DF2 single point on a slab, with a search for lower electronic states, 3 runs (64 to 82 atoms): 22 to 346 s each on 16 vCPUs (AMD EPYC).", "r²SCAN+rVV10 single point on a slab, with a search for lower electronic states, 2 runs (64 to 82 atoms): 210 to 219 s each on 16 vCPUs (AMD EPYC).", "optB88-vdW single point on a slab, with a search for lower electronic states, 2 runs (64 to 82 atoms): 73 to 112 s each on 16 vCPUs (AMD EPYC, Intel Xeon).", "RPBE single point on a slab, with a search for lower electronic states, 2 runs (64 to 82 atoms): 50 to 210 s each on 16 vCPUs (AMD EPYC, Intel Xeon).", "rev-vdW-DF2 force constants of an adsorbate by finite differences in the DFT code, 3 runs (82 atoms): 565 to 1,638 s each on 16 vCPUs (AMD EPYC, Intel Xeon)."]}